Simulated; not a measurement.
{"stack_from_the_bottom_up": "Rh(111) | about 10 Å of melt-quenched Ti2ON | Rh(111)", "subject": "The electrical resistance and the adhesion of a thin melt-quenched film between two conductors, as at the floor of a via in a chip's wiring.", "series": ["Conductors on both sides of about 10 Å of melt-quenched Ti2ON (what changes is the conductor)", "Liners between two crystals of Rh(111) (what changes is the liner, which is one sheet, a film of about 1 nm, or a few such films)"], "method": {"structure": "Plane-wave PAW r²SCAN in our DFT code, at 0 K, with a smooth cutoff centred on 540 eV and no spin–orbit coupling. The slab has 188 atoms and 75 Å², with vacuum beyond it and a dipole correction. Its crystals share one plane lattice, at which each bulk was relaxed along the normal. Each lead's outer planes keep that bulk's spacing, and the upper ones move as one block. The rest was relaxed with 12 k-points in the plane and 0.2 eV of Gaussian smearing, without spin.", "search": "The film's atoms were placed at random and heated to 4250 K between frozen leads, at a chosen density, on the learned potential PET-MAD-XS. It was cooled at once or within up to 7 ps (with every mass set to 40 u), and then briefly warmed to 700 K with the leads and its thickness free. Of 45 such quenches, PET-MAD picked the lowest that kept both leads whole and were nowhere much ordered, or else the least ordered. r²SCAN relaxed 3, which can order one further, and its lowest is given. So they're small samples of a very fast quench, chosen against order, and neither the film's lowest form nor a deposited film.", "resistance": "Landauer transmission at zero bias between two semi-infinite perfect crystals, from plane-wave PAW DFT in our DFT code, in r²SCAN, PBEsol and LDA, all on one structure. The junction's potential comes from a slab of 308 atoms, with about 15 Å or more of each crystal, k-points that span 38 Å or more, a Gaussian smearing of 0.1 eV and no search for lower electronic states. Each crystal's potential comes from a bulk run of its own. The plane waves fade out smoothly around 540 eV in r²SCAN, 510 eV in PBEsol and 540 eV in LDA. The conductance per area, G, is averaged over the electrons' energies at 300 K, with the atoms at rest, and is summed over 74 inequivalent k-points in r²SCAN, on a fixed mesh of 12×12. With G₁ and G₂ the perfect crystals' ballistic conductances, the specific resistance is 1/G − (1/G₁ + 1/G₂)/2, a formula that takes the arriving electrons' directions to be randomised. G is both spins' sum, as if they mixed freely in the crystals. 1 fΩ m² is 10⁻¹⁵ Ω m².", "adhesion": "The stack is parted at the weakest rigid cut that was found, which may run through the film, along one of its faces or just inside a lead. The rigid work of separation leaves each half's atoms as they were. The potentials ranked 73 partings, and r²SCAN their best 2. The relaxed work is the same cut's, and is lowered by any energy that the quenched film frees by rearranging, so that cut or another may relax to much less. The whole film is also parted rigidly from each lead, which strips off any of its light atoms that have bonded to that lead, and can leave one with no neighbour. Each half keeps the stack's plane lattice, and for the relaxed work was shaken and relaxed by r²SCAN, with no search for reconstructions. The energies are single points with 24 k-points and 0.15 eV of smearing, extrapolated to none, each with a search for lower electronic states, which tries other magnetic orders in r²SCAN only. PBEsol and RPBE use r²SCAN's structures, scaled evenly to their own mean volume of the two leads."}, "checks_and_errors": {"resistance": "This method missed its lab check. On sharp joins of 27 pairs of elemental metals, the main method differed from the resistances measured in cold, mostly sputtered multilayers by a factor of 1.8 on average, with 16 too high, and several off by over threefold. A magnet counted by a quarter of the sum of its two spins' resistances. Without the 4 pairs that mix most in those samples the mean factor was 1.6. Where two pairs' measurements differ by over 75%, it ordered them rightly 83% of the time. Through a layer of h-BN it was many orders of magnitude under the one measurement, whose transferred sheet may not have been in clean contact. We found no usable measurement for a conducting liner, a residue or a compound's join. As a second code, SIESTA with TBtrans repeated 88 of our smaller junctions in PBEsol, on the same structures and by the same formula. Of those, 53 had a liner or residue, and 81 were drawn at random. It gave no result on 2 more. It hadn't finished 2 more. Our DFT code's whole resistance differed from SIESTA's by a median 1.9%, and by at most 17%.", "adhesion": "Works of adhesion missed our lab check, on 12 similar pairs, nearly all with Cu. Clean cells at 0 K differed from the measurements, most of which were made hot, by 99% of their size on average (10 too high).", "our_tests_of_these_stacks": "In 12 stacks without a quenched film, longer leads with refined k-points moved the resistance by under 4%, but by 9% through graphene, and in eight denser k-points moved the work by under 1%. The other samples show how much the arrangement matters. No wider repeat or slower quench was tried.", "limits": "Each sample is one small periodic patch, whose atoms are at rest. Semilocal functionals can make an oxide or a nitride conduct too well."}, "layers_in_r²SCAN": {"lower Rh": {"crystal": "fcc", "surface_cells": 12, "principal_strains_in_the_plane_percent": [0.0, 0.0], "strain_along_the_normal_percent": 0.0}, "Ti2ON": {"atoms": {"Ti": 34, "O": 17, "N": 17}, "atoms_per_nm2": 90.6, "range_of_their_heights_A": 8.92}, "upper Rh": {"crystal": "fcc", "surface_cells": 12, "principal_strains_in_the_plane_percent": [0.0, 0.0], "strain_along_the_normal_percent": 0.0, "least_angle_between_its_closest_rows_and_those_of_the_crystal_below_deg": 0, "orientation": "the lower lead's"}}, "resistance": {"by_method": {"r²SCAN": {"specific_resistance_fOhm_m2": 5.85, "conductance_per_fOhm_m2": 0.1588, "perfect_crystal's_ballistic_conductance_per_fOhm_m2": 2.22, "percent_of_channels_reflected": 92.8, "specific_resistance_by_spin_fOhm_m2": {"up": 11.1, "down": 12.3}, "change_in_the_resistance_on_every_other_k_point_percent": 0.0}, "PBEsol": {"specific_resistance_fOhm_m2": 4.77, "conductance_per_fOhm_m2": 0.1913, "perfect_crystal's_ballistic_conductance_per_fOhm_m2": 2.2, "percent_of_channels_reflected": 91.3, "specific_resistance_by_spin_fOhm_m2": {"up": 9.54, "down": 9.54}, "change_in_the_resistance_on_every_other_k_point_percent": -0.1}, "LDA": {"specific_resistance_fOhm_m2": 4.68, "conductance_per_fOhm_m2": 0.1947, "perfect_crystal's_ballistic_conductance_per_fOhm_m2": 2.2, "percent_of_channels_reflected": 91.2, "specific_resistance_by_spin_fOhm_m2": {"up": 9.36, "down": 9.36}, "change_in_the_resistance_on_every_other_k_point_percent": -0.1}}, "range_across_methods_as_percent_of_their_mean": 22.8, "what_it_adds_to_a_via_of_10_by_10_nm_in_r²SCAN_ohm": 58.5, "spin": "r²SCAN's resistance is with spin, and with moments of up to 0.3 μB at or near the film. Without spin the same structure has 5.45 fΩ m² (7% less). PBEsol and LDA lost those moments, which may be an artefact of r²SCAN, so the value without spin is the one to compare across methods.", "r²SCAN_without_spin": {"specific_resistance_fOhm_m2": 5.45, "conductance_per_fOhm_m2": 0.1694, "perfect_crystal's_ballistic_conductance_per_fOhm_m2": 2.22, "percent_of_channels_reflected": 92.4, "change_in_the_resistance_on_every_other_k_point_percent": 0.2}}, "adhesion": {"the weakest cut": {"rigid_work_of_separation_J_m2": {"r²SCAN": 3.46, "PBEsol": 3.88, "RPBE": 2.73}, "relaxed_work_of_separation_J_m2": {"r²SCAN": 3.27, "PBEsol": 3.72, "RPBE": 2.59}, "where": "The cut leaves the film whole, and tears 12 Rh from the lower lead (whose planes have 12).", "work_functions_of_the_relaxed_faces_in_r²SCAN_eV": {"lower half": 5.12, "upper half": 4.86}}, "lower Rh | Ti2ON": {"rigid_work_of_parting_the_whole_film_from_that_lead_J_m2": {"r²SCAN": 5.76, "PBEsol": 6.13, "RPBE": 5.07}}, "Ti2ON | upper Rh": {"rigid_work_of_parting_the_whole_film_from_that_lead_J_m2": {"r²SCAN": 5.02, "PBEsol": 5.28, "RPBE": 4.28}}}, "other_samples": [{"r²SCAN_energy_over_the_given_form_J_m2": 0.454, "r²SCAN_specific_resistance_fOhm_m2": 8.77, "r²SCAN_rigid_work_of_separation_J_m2": 3.47, "r²SCAN_relaxed_work_of_separation_J_m2": 3.31, "notes": ["The film is partly ordered.", "The cut leaves the film whole, and tears 12 Rh from the lower lead (whose planes have 12).", "As the halves relaxed, none of the film's 68 atoms moved by over 0.5 Å, and the furthest went 0.2 Å."]}, {"upper_lead's_orientation": "turned by 180° about the normal from the given form's", "r²SCAN_energy_over_the_given_form_J_m2": 0.711, "r²SCAN_specific_resistance_fOhm_m2": 6.02, "r²SCAN_rigid_work_of_separation_J_m2": 3.54, "r²SCAN_relaxed_work_of_separation_J_m2": 3.32, "notes": ["The film is disordered, apart from any layering.", "The cut leaves the film whole, and tears 12 Rh from the lower lead (whose planes have 12).", "As the halves relaxed, none of the film's 68 atoms moved by over 0.5 Å, and the furthest went 0.2 Å."]}], "with_copper_for_comparison": {"Cu(111) | about 10 Å of melt-quenched Ti2ON | Cu(111)": {"specific_resistance_fOhm_m2": {"r²SCAN": 4.04, "PBEsol": 3.4, "LDA": 3.38}, "rigid_work_of_separation_J_m2": {"r²SCAN": 2.69, "PBEsol": 2.88, "RPBE": 2.09}, "notes": ["The cut parts the whole film cleanly from the lower lead.", "r²SCAN's resistance is with spin, and with moments of up to 0.7 μB at or near the film. Without spin the same structure has 3.58 fΩ m² (11% less). PBEsol and LDA lost those moments, which may be an artefact of r²SCAN, so the value without spin is the one to compare across methods."]}}, "bonds_and_charges_in_r²SCAN": {"Ti2ON": {"its_atoms": {"Ti": {"atoms": 34, "mean_bader_charge_e": 1.77, "mean_hirshfeld_moment_muB": 0.05}, "N": {"atoms": 17, "mean_bader_charge_e": -1.66, "mean_hirshfeld_moment_muB": 0.0}, "O": {"atoms": 17, "mean_bader_charge_e": -1.34, "mean_hirshfeld_moment_muB": 0.0}}, "their_neighbours": {"N-N": {"shortest_A": 2.67}, "N-O": {"shortest_A": 2.51}, "N-Ti": {"shortest_A": 1.87, "within_2.59_A": {"for_each_atom": 4.6, "mean_A": 2.07}}, "N-Rh": {"shortest_A": 2.09, "within_2.56_A": {"for_each_atom": 0.1, "mean_A": 2.1}}, "O-N": {"shortest_A": 2.51}, "O-O": {"shortest_A": 2.46}, "O-Ti": {"shortest_A": 1.85, "within_2.53_A": {"for_each_atom": 4.4, "mean_A": 2.11}}, "O-Rh": {"shortest_A": 3.05}, "Ti-N": {"shortest_A": 1.87, "within_2.59_A": {"for_each_atom": 2.3, "mean_A": 2.07}}, "Ti-O": {"shortest_A": 1.85, "within_2.53_A": {"for_each_atom": 2.2, "mean_A": 2.11}}, "Ti-Ti": {"shortest_A": 2.58, "within_3.48_A": {"for_each_atom": 6.9, "mean_A": 3.06}}, "Ti-Rh": {"shortest_A": 2.28, "within_3.44_A": {"for_each_atom": 1.7, "mean_A": 2.77}}}, "the_leads'_atoms_that_it_touches_beyond_that_range": {"Rh": {"atoms": 24, "mean_bader_charge_e": -0.38, "mean_hirshfeld_moment_muB": -0.01}}}, "the leads' deeper relaxed planes": {"lower Rh": {"Rh": {"atoms": 24, "mean_bader_charge_e": 0.0, "mean_hirshfeld_moment_muB": -0.08}}, "upper Rh": {"Rh": {"atoms": 24, "mean_bader_charge_e": 0.0, "mean_hirshfeld_moment_muB": -0.07}}}, "net_bader_charge_e_per_nm2": {"lower Rh": -6.8, "Ti2ON": 12.3, "upper Rh": -5.4}}, "notes": ["The film is disordered, apart from any layering: in its most ordered slice of 16 heavy atoms, the strongest Bragg peak off the normal has 0.75 of a lattice's amplitude, against 0.69 for random places.", "Of its 17 O atoms, the lower lead bonds to none and the upper to none.", "Of its 17 N atoms, the lower lead bonds to none and the upper to 2.", "As the halves relaxed, 1 of the film's 68 atoms moved by over 0.5 Å, and the furthest went 0.6 Å.", "In PBEsol and LDA: some or all of the moments that the run started with faded.", "The largest moment between the leads is 0.3 μB in r²SCAN, 0.0 μB in PBEsol and 0.0 μB in LDA.", "r²SCAN found moments of up to 0.4 μB in the stack, 0.6 μB in the lower half, 0.6 μB in the upper half, 0.6 μB in the rigid lower half and 0.4 μB in the rigid upper half, counting the slab's far faces.", "RPBE found moments of up to 0.4 μB in the upper half, counting the slab's far faces."], "structure": {"about": "The relaxed slab. Its first 24 atoms and its next 24 are perfect crystal, which the lower and the upper lead continue.", "cell_A": [[9.31, 0.0, 0.0], [-4.655, 8.0627, 0.0], [0.0, 0.0, 44.0]], "atoms_A": [["Rh", -3.103, 5.375, 8.694], ["Rh", 1.552, 0.0, 8.694], ["Rh", 1.552, 2.688, 8.694], ["Rh", 1.552, 5.375, 8.694], ["Rh", 6.207, 0.0, 8.694], ["Rh", 6.207, 2.688, 8.694], ["Rh", -0.776, 4.031, 8.694], ["Rh", -0.776, 6.719, 8.694], ["Rh", 3.879, 1.344, 8.694], ["Rh", 3.879, 4.031, 8.694], ["Rh", 3.879, 6.719, 8.694], ["Rh", -0.776, 1.344, 8.694], ["Rh", -3.879, 6.719, 6.5], ["Rh", 0.776, 1.344, 6.5], ["Rh", 0.776, 4.031, 6.5], ["Rh", 0.776, 6.719, 6.5], ["Rh", 5.431, 1.344, 6.5], ["Rh", 5.431, 4.031, 6.5], ["Rh", -1.552, 5.375, 6.5], ["Rh", 3.103, 0.0, 6.5], ["Rh", 3.103, 2.688, 6.5], ["Rh", 3.103, 5.375, 6.5], ["Rh", 7.758, 0.0, 6.5], ["Rh", -1.552, 2.688, 6.5], ["Rh", -3.139, 5.71, 34.434], ["Rh", 1.516, 0.335, 34.434], ["Rh", 1.516, 3.022, 34.434], ["Rh", 1.516, 5.71, 34.434], ["Rh", 6.171, 0.335, 34.434], ["Rh", 6.171, 3.022, 34.434], ["Rh", -0.812, 4.366, 34.434], ["Rh", -0.812, 7.054, 34.434], ["Rh", 3.843, 1.678, 34.434], ["Rh", 3.843, 4.366, 34.434], ["Rh", 3.843, 7.054, 34.434], ["Rh", -0.812, 1.678, 34.434], ["Rh", -2.363, 4.366, 36.628], ["Rh", -2.363, 7.054, 36.628], ["Rh", 2.292, 1.678, 36.628], ["Rh", 2.292, 4.366, 36.628], ["Rh", 2.292, 7.054, 36.628], ["Rh", 6.947, 1.678, 36.628], ["Rh", -0.036, 3.022, 36.628], ["Rh", -0.036, 5.71, 36.628], ["Rh", 4.619, 0.335, 36.628], ["Rh", 4.619, 3.022, 36.628], ["Rh", 4.619, 5.71, 36.628], ["Rh", -0.036, 0.335, 36.628], ["Rh", -0.769, 1.338, 15.558], ["Rh", -0.75, 4.055, 15.314], ["Rh", -0.848, 6.718, 15.166], ["Rh", 3.887, 1.299, 15.241], ["Rh", 3.879, 4.0, 15.5], ["Rh", 3.873, 6.774, 15.403], ["Rh", 1.583, -0.002, 15.552], ["Rh", 1.512, 2.701, 15.307], ["Rh", 1.596, 5.355, 15.234], ["Rh", 6.221, 0.016, 15.241], ["Rh", 6.203, 2.718, 15.391], ["Rh", 6.174, 5.322, 15.171], ["Rh", -1.55, 2.687, 13.103], ["Rh", -1.565, 5.368, 13.002], ["Rh", 3.099, 0.025, 13.033], ["Rh", 3.107, 2.696, 13.076], ["Rh", 3.122, 5.381, 13.063], ["Rh", 7.767, -0.001, 13.075], ["Rh", 0.777, 1.338, 13.109], ["Rh", 0.772, 4.035, 13.05], ["Rh", 0.784, 6.709, 13.005], ["Rh", 5.446, 1.354, 13.041], ["Rh", 5.403, 4.01, 13.023], ["Rh", -3.883, 6.731, 13.074], ["Rh", -2.329, 4.026, 10.851], ["Rh", -2.334, 6.728, 10.851], ["Rh", 2.32, 1.346, 10.855], ["Rh", 2.331, 4.026, 10.872], ["Rh", 2.333, 6.719, 10.85], ["Rh", 6.999, 1.347, 10.871], ["Rh", 0.001, 2.68, 10.867], ["Rh", -0.002, 5.369, 10.845], ["Rh", 4.662, 0.0, 10.849], ["Rh", 4.652, 2.683, 10.855], ["Rh", 4.654, 5.383, 10.859], ["Rh", 0.005, 0.008, 10.868], ["Rh", -0.761, 1.692, 27.866], ["Rh", -0.847, 4.333, 27.942], ["Rh", -0.816, 7.09, 27.662], ["Rh", 3.888, 1.753, 27.311], ["Rh", 3.869, 4.355, 27.891], ["Rh", 3.858, 7.104, 27.839], ["Rh", 1.594, 0.331, 27.739], ["Rh", 1.535, 2.97, 27.822], ["Rh", 1.556, 5.692, 27.822], ["Rh", 6.116, 0.286, 27.954], ["Rh", 6.166, 3.015, 27.945], ["Rh", -3.177, 5.733, 27.625], ["Rh", -0.014, 0.348, 30.082], ["Rh", -0.034, 3.018, 30.102], ["Rh", -0.036, 5.72, 30.035], ["Rh", 4.578, 0.346, 30.06], ["Rh", 4.613, 3.008, 30.078], ["Rh", 4.635, 5.721, 30.052], ["Rh", -2.355, 7.044, 30.029], ["Rh", 2.315, 1.672, 30.026], ["Rh", 2.285, 4.361, 30.078], ["Rh", 2.297, 7.041, 30.079], ["Rh", 6.944, 1.653, 30.146], ["Rh", -2.375, 4.381, 30.104], ["Rh", -3.908, 7.055, 32.258], ["Rh", 0.747, 1.681, 32.277], ["Rh", 0.74, 4.371, 32.268], ["Rh", 0.731, 7.05, 32.256], ["Rh", 5.379, 1.678, 32.277], ["Rh", 5.385, 4.372, 32.275], ["Rh", -1.588, 5.717, 32.268], ["Rh", 3.06, 0.335, 32.254], ["Rh", 3.061, 3.021, 32.262], ["Rh", 3.07, 5.706, 32.268], ["Rh", 7.728, 0.324, 32.28], ["Rh", -1.597, 3.023, 32.279], ["Ti", -4.308, 7.615, 22.852], ["Ti", 2.951, 0.893, 22.456], ["N", 0.939, 5.49, 23.04], ["Ti", 4.167, 2.643, 20.26], ["Ti", -0.266, 4.997, 25.812], ["Ti", -1.449, 3.072, 24.167], ["O", 2.895, 7.938, 21.998], ["Ti", 4.632, 0.048, 19.628], ["Ti", -0.305, 3.091, 17.485], ["Ti", 6.873, 1.285, 26.042], ["O", 0.691, 6.356, 20.562], ["O", 3.191, 3.715, 18.643], ["Ti", 2.618, 5.88, 21.916], ["N", -4.386, 7.959, 19.996], ["N", 2.989, 1.054, 20.453], ["O", 0.094, 3.435, 20.26], ["Ti", 1.106, 1.541, 20.268], ["Ti", 5.687, 4.05, 25.832], ["O", 2.522, 7.926, 24.79], ["Ti", -0.526, 6.47, 22.119], ["Ti", -0.719, 5.407, 19.491], ["O", 7.806, 1.774, 18.728], ["N", -2.092, 4.821, 24.647], ["Ti", -2.305, 5.975, 17.285], ["Ti", 1.824, 4.479, 19.904], ["Ti", 0.482, 1.362, 25.771], ["O", 1.645, 7.669, 18.452], ["O", 4.715, 1.826, 18.257], ["N", 1.72, 5.539, 25.748], ["O", 4.101, 4.63, 24.866], ["O", 5.838, 2.304, 24.496], ["O", -1.83, 4.237, 18.282], ["O", 7.239, 3.04, 22.299], ["Ti", 6.132, 1.31, 22.448], ["N", 2.849, 2.277, 24.034], ["N", 0.395, 3.221, 24.809], ["Ti", 2.875, 2.103, 17.289], ["O", 0.875, 4.919, 18.164], ["N", 5.16, 6.0, 18.06], ["Ti", 0.392, 0.001, 17.574], ["Ti", -2.796, 5.136, 22.654], ["O", 3.156, 6.056, 19.91], ["O", 5.484, 3.991, 19.839], ["Ti", 7.254, 3.079, 20.26], ["Ti", 4.14, 1.177, 25.05], ["N", -0.648, 7.12, 25.556], ["Ti", 0.535, 6.611, 17.12], ["Ti", 6.445, 1.272, 17.328], ["Ti", 5.16, 6.024, 20.09], ["Ti", 1.349, 3.389, 23.006], ["Ti", -2.511, 6.755, 25.139], ["N", 2.789, 3.776, 21.483], ["N", -2.367, 7.115, 22.968], ["Ti", 1.007, 6.917, 24.46], ["O", 1.146, 1.808, 18.252], ["Ti", 7.53, 0.144, 19.984], ["Ti", 3.203, 5.493, 17.446], ["Ti", 5.259, 3.876, 17.76], ["N", 4.732, 0.149, 23.18], ["Ti", 2.395, 3.686, 25.637], ["Ti", 3.605, 6.448, 25.673], ["N", -4.287, 7.699, 24.734], ["Ti", 3.97, 3.755, 23.073], ["N", -1.039, 7.004, 18.385], ["N", 4.634, 5.683, 22.282], ["O", 0.924, 1.481, 22.255], ["N", 5.917, 1.439, 20.553], ["N", -1.964, 5.396, 20.91]]}, "run_times": ["r²SCAN relaxation of a bulk crystal, in our DFT code (1 atoms): 5 s on 8 vCPUs (AMD EPYC).", "r²SCAN relaxation of the bulk crystals on their common plane lattice, in our DFT code (1 atoms): 5 s on 16 vCPUs (AMD EPYC).", "melting and quenching of the film with the learned potentials PET-MAD-XS and PET-MAD (188 atoms): 1,433 s on 16 vCPUs (AMD EPYC).", "r²SCAN relaxation of the stack, in our DFT code, 3 runs (188 atoms): 1,670 to 2,516 s each on 32 vCPUs (AMD EPYC).", "r²SCAN single point, in our DFT code, 21 runs (48 to 188 atoms): 58 to 957 s each on one H100.", "search for the weakest rigid cut with the learned potentials PET-MAD-XS and PET-MAD, 3 runs (188 atoms): 161 to 234 s each on 16 vCPUs (AMD EPYC).", "r²SCAN single point, in our DFT code, 9 runs (48 atoms): 2,366 to 13,905 s each on 16 vCPUs (AMD EPYC, Intel Xeon).", "r²SCAN relaxation of one of the parted halves, in our DFT code, 6 runs (48 atoms): 154 to 1,155 s each on 16 vCPUs (AMD EPYC, Intel Xeon).", "r²SCAN single point, in our DFT code, in which at least one calculation stopped for want of memory, 6 runs (48 atoms): 456 to 1,365 s each on 16 vCPUs (AMD EPYC, AMD EPYC 9755, Intel Xeon).", "r²SCAN single point, in our DFT code (48 atoms): 1,276 s on 32 vCPUs (AMD EPYC 9755).", "PBEsol relaxation of a bulk crystal, in our DFT code (1 atoms): 4 s on 16 vCPUs (AMD EPYC).", "PBEsol single point, in our DFT code, 4 runs (48 to 60 atoms): 581 to 880 s each on 16 vCPUs (AMD EPYC, Intel Xeon, Intel Xeon Platinum 8488C).", "RPBE relaxation of a bulk crystal, in our DFT code (1 atoms): 6 s on 16 vCPUs (AMD EPYC).", "RPBE single point, in our DFT code, 4 runs (48 to 60 atoms): 460 to 1,872 s each on 16 vCPUs (Intel Xeon, Intel Xeon 6975P-C).", "r²SCAN relaxation of one of the parted halves, in our DFT code, 4 runs (140 atoms): 31 to 63 s each on one H100.", "r²SCAN single point, in our DFT code, in which at least one calculation stopped for want of memory: 1,275 s on 32 vCPUs (AMD EPYC 9755).", "PBEsol single point, in our DFT code, 4 runs (128 to 188 atoms): 48 to 95 s each on one H100.", "RPBE single point, in our DFT code, 5 runs (128 to 188 atoms): 46 to 81 s each on one H100.", "PBEsol single point, in our DFT code (140 atoms): 968 s on 32 vCPUs (AMD EPYC 9755).", "r²SCAN transmission in our DFT code, 4 runs (308 atoms): 193 to 615 s each on one H100.", "PBEsol transmission in our DFT code (308 atoms): 419 s on one H100.", "LDA transmission in our DFT code (308 atoms): 399 s on one H100."]}